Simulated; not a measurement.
{"formula": "TaV2B", "space_group": "Cmcm", "property": "electric field gradients and quadrupole couplings", "method": {"name": "r²SCAN", "program": "dft", "known_error": "In our tests on 74 crystals, 83 quadrupole couplings of various elements lay typically 10% from the measured ones, and within 25% four times in five, though small ones can be far off."}, "notes": ["The gradients are for atoms at rest. Vzz is the tensor's principal value of largest size. A coupling is the size of eQVzz/h, for the isotope's tabulated quadrupole moment Q (Stone, IAEA, INDC(NDS)-0833, 2021).", "Spin–orbit coupling is left out, which can move the gradients at and beside Ta. In our tests it moved some heavy elements' by next to nothing, and Bi's in Bi₂Se₃ by over half."], "caution": "Some of these results are doubtful; see the notes after them.", "structure": {"cell": {"a": 3.174, "b": 8.898, "c": 7.046}, "sites": [["Ta", "4c", 0, 0.0496, 0.25], ["V", "8f", 0, 0.348, 0.0544], ["B", "4c", 0, 0.762, 0.25]], "relaxed_in": "r²SCAN", "starting_structure": "a calculated one from the Alexandria database"}, "values": {"sites": {"Ta": {"Vzz_1e21_V_per_m2": 17.3, "asymmetry": 0.21, "isotope": "181Ta", "quadrupole_coupling_size_MHz": 1328, "highest_NQR_line_MHz": 283}, "V": {"Vzz_1e21_V_per_m2": -2.54, "asymmetry": 0.92, "isotope": "51V", "quadrupole_coupling_size_MHz": 3.2, "highest_NQR_line_MHz": 0.623}, "B": {"Vzz_1e21_V_per_m2": 0.25, "asymmetry": 0.62, "Vzz_axis": "along b", "isotope": "11B", "quadrupole_coupling_size_MHz": 0.246, "highest_NQR_line_MHz": 0.131}}}, "ground_state": {"method": "r²SCAN", "program": "dft", "energy_above_hull_meV_per_atom": 72, "magnetic_order": "none"}, "notes_on_the_results": {"notes": ["By Löwdin's projections, B's p orbital along the axis of Vzz holds 0.98 electrons, and the two across it 0.97 each on average. These counts move charge from anions to cations, so they compare only between sites with like neighbours, and to about 0.03 electron. In our tests an imbalance of under 0.2 electron followed the gradient poorly.", "At Ta and V, a coarser mesh of k-points may change the gradient by up to a quarter, or by 0.04 × 10²¹ V/m² where it is small.", "Where the asymmetry is near 1, Vzz's sign and axis say little."]}, "run_times": {"this_property": ["r²SCAN single point with electric field gradients, 2 runs (8 atoms): 10 s (1,764 k-points) and 12 s (3,888 k-points) on 16 vCPUs (AMD EPYC).", "r²SCAN single point (8 atoms, 864 k-points): 24 s on 4 vCPUs (AMD EPYC).", "Together these used 7.5 vCPU-minutes."]}}